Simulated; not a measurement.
{"formula": "C12H12Br2CdN2O2", "space_group": "P-1", "property": "point defect", "of": {"defect": "Br vacancy"}, "method": {"name": "DD-RSH-CAM supercell at one k-point, with the atoms held where r²SCAN+rVV10 left them after a search in PBEsol, and corrected for its size", "program": "VASP 6.6.1, with our DFT code for the band gap and the permittivities, and pydefect 0.10.1 for the correction", "known_error": "Seven anion vacancies' levels were 0.2 eV from measured ones on average."}, "notes": ["Charges from +3 to −1 were calculated, in a supercell of 124 atoms whose images lie 10.7 Å apart. There, at one mean-value k-point, away from Γ, VASP relaxed twelve defect structures with PBEsol, and then, with r²SCAN+rVV10, the best at each charge that the defect held. A relaxation stops, often at its first step in the second functional, once it is predicted to gain under 4 meV more in the first or 8 meV in the second, and that gain is counted. One that runs out of steps may have up to 50 meV left. The size correction (after Kumagai and Oba) uses a static permittivity of 4.1 to 5.9 by axis.", "Only the nearest neighbours are listed, so longer bonds may be left out.", "In our tests on nine oxides of Zn, Cd or main-group metals, DD-RSH-CAM's gap was always wider than the measured one, by 0.7 eV on average. So this gap may be too wide, and levels may lie nearer one edge or both than is given.", "The remaining notes are on the crystal's structure and ground state.", "The gap in r²SCAN+rVV10 is typically 20 to 30% too narrow, by our tests."], "caution": "Some of these results are doubtful; see the notes after them.", "structure": {"cell": {"a": 4.011, "b": 7.966, "c": 9.972, "alpha": 83.56, "beta": 83.28, "gamma": 84.32}, "sites": [["N", "2i", 0.0224, 0.2136, 0.7972], ["H", "2i", 0.0359, 0.6003, 0.0653], ["H", "2i", 0.0717, 0.909, 0.6873], ["H", "2i", 0.1689, 0.4154, 0.332], ["H", "2i", 0.1951, 0.5907, 0.7535], ["H", "2i", 0.3896, 0.6125, 0.1505], ["H", "2i", 0.3374, 0.7063, 0.5263], ["Cd", "1a", 0, 0, 0], ["C", "2i", 0.0242, 0.508, 0.7216], ["C", "2i", 0.1151, 0.6182, 0.1634], ["C", "2i", 0.1921, 0.2382, 0.6802], ["C", "2i", 0.264, 0.9472, 0.6072], ["C", "2i", 0.3555, 0.1132, 0.5914], ["C", "2i", 0.409, 0.8349, 0.5164], ["O", "2i", 0.2161, 0.4004, 0.6263], ["Br", "2i", 0.4208, 0.188, 0.1024]], "relaxed_in": "r²SCAN+rVV10", "starting_structure": "a measured one from the Crystallography Open Database"}, "values": {"host_band_gap_eV": 4.72, "stable_charges": null, "transition_levels": [{"charges": "+1/-1", "above_valence_band_eV": null, "below_conduction_band_eV": null}]}, "ground_state": {"method": "r²SCAN+rVV10", "program": "our DFT code", "energy_above_hull_meV_per_atom": 217, "magnetic_order": "none"}, "notes_on_the_results": {"notes": ["VASP then ran DD-RSH-CAM on two of the defect's structures and on the perfect cell, with the atoms held. Those are the states that were stable in r²SCAN or might become so, and the hybrid hasn't tested any other charge. The valence-band top is the perfect cell's highest level, moved by r²SCAN's step from its k-point to the true top, and the gap of 4.7 eV is DD-RSH-CAM's by our DFT code. DD-RSH-CAM's share of exact exchange falls from 100% at short range to 30% at long range, which is the inverse of the crystal's electronic permittivity, and is half way between at 0.4 Å.", "The study in r²SCAN has these doubts. At a charge of −1, but for the move of the conduction-band bottom to HSE06's, electrons are bound hardly more deeply than in the perfect crystal, if at all, and may lie on the host. So that charge isn't counted. Whether a charge more negative than +1 is stable isn't known, since that turns on an energy that this method can't give. The hybrid ran only on its structures, so a level beside a charge of −1 isn't settled here either.", "As the Fermi level rises through the gap, the defect's charge seems to go from +1 to −1. (+1/−1) isn't settled: at a charge of 0, no state was found that holds its electron, but with a calculated band mass of 1.8 free-electron masses that would be bound too tightly for a hydrogen-like model. Whatever that state's energy, the charges +1 and −1 cross 3.93 eV above the valence-band top and 0.79 eV below the conduction-band bottom, so the donor level is at least that deep. The charge of −1 may not be stable at all, since the state at a charge of 0 may lie lower.", "Counting from the valence-band top, the study from r²SCAN+rVV10's energies, in HSE06's gap of 3.5 eV, has (+1/−1) unsettled at 3.06 eV. Not all of that study's levels are settled.", "At a charge of +1, its 2 nearest Cd (at first 2.72 to 2.79 Å away) move about 0.3 Å outwards, and its 8 nearest H (at first 2.80 to 3.19 Å away) move about 0.05 Å inwards. At a charge of −1, one Cd atom nearby moves 1.0 Å towards the site, and then has 2 N at 2.50 to 2.84 Å, 1 Cd at 2.73 Å, 2 Br at 2.90 Å and 2 H at 2.93 to 3.05 Å."]}, "run_times": {"this_property": ["Our DFT code, r²SCAN DFPT permittivity and Born charges with their ground state (31 atoms, 56 k-points, further k-points of its own for the field's response): 19 s on 16 vCPUs (AMD EPYC).", "Our DFT code, RPA@r²SCAN dielectric matrix at one q-point with its ground state (31 atoms, 2 k-points, 1,307 empty bands, 150 eV screening cutoff): 36 s on 16 vCPUs (Intel Xeon).", "Our DFT code, DD-RSH-CAM single point (31 atoms, 36 k-points): 3.0 min on 16 vCPUs (Intel Xeon).", "Our DFT code, DD-RSH-CAM's screened stand-in single point with band energies (31 atoms, 36 k-points, bands at 2 k-points): 3.9 min on 16 vCPUs (Intel Xeon).", "Our DFT code, r²SCAN single point, 2 runs (31 atoms): 7 s (36 k-points) and 19 s (144 k-points) on 16 vCPUs (AMD EPYC).", "Our DFT code, r²SCAN single point with band energies, 3 runs (31 atoms, 36 k-points): from 6 s (bands at 15 k-points) to 15 s (bands at 114 k-points) on 16 vCPUs (AMD EPYC), summing to 30 s.", "Our DFT code, HSE06 single point with band energies (31 atoms, 36 k-points, bands at 2 k-points): 3.4 min on 16 vCPUs (AMD EPYC).", "Our DFT code, r²SCAN single point with band energies (31 atoms, 64 k-points, bands at 4 k-points): 8 s on 16 vCPUs (AMD EPYC).", "Our DFT code, r²SCAN DFPT Γ-point phonons, permittivity and Born charges with their ground state (31 atoms, 56 k-points, further k-points of its own for the field's response): 85 s on 16 vCPUs (AMD EPYC).", "pydefect, finite-size charge corrections, 13 runs: 2 to 3 s each on 4 vCPUs (AMD EPYC), summing to 32 s.", "Its runs, timed or not, include those on the perfect crystal, and the semilocal search for the defect's structures."]}}